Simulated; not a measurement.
{"formula": "CeHg2F8", "space_group": "I-42m", "property": "electric field gradients and quadrupole couplings", "method": {"name": "r²SCAN", "program": "dft", "known_error": "These runs use's own PAW data, which differ from the ground state's."}, "notes": ["The gradients are for atoms at rest. Vzz is the tensor's principal value of largest size. A coupling is the size of eQVzz/h, for the isotope's tabulated quadrupole moment Q (Stone, IAEA, INDC(NDS)-0833, 2021). A site's number counts its element's sites in the structure's order.", "Spin–orbit coupling is left out, which can move the gradients at and beside Ce and Hg. In our tests it moved some heavy elements' by next to nothing, and Bi's in Bi₂Se₃ by over half.", "We haven't compared a gradient at Hg with measurement, so the known error doesn't cover it.", "The remaining notes are on the crystal's structure and ground state.", "The gap of a halide in r²SCAN is typically 25 to 35% too narrow, by our tests.", "With spin–orbit coupling a gap in r²SCAN is usually too narrow, so it needn't be nearer the real one than the gap without."], "structure": {"cell": {"a": 5.389, "c": 11.653}, "sites": [["Ce", "2a", 0, 0, 0], ["Hg", "4e", 0, 0, 0.3244], ["F", "8i", 0.1808, 0.1808, 0.1672], ["F", "8i", 0.2285, 0.2285, 0.4429]], "relaxed_in": "r²SCAN", "starting_structure": "a calculated one, made by putting other elements into a structure from the Materials Project or the Crystallography Open Database and relaxing it with the learned potential PET-OMat"}, "values": {"sites": {"Ce": {"Vzz_1e21_V_per_m2": 6.08, "asymmetry": 0.0}, "Hg": {"Vzz_1e21_V_per_m2": 14.1, "asymmetry": 0.07, "Vzz_axis": "at right angles to c (towards a neighbouring F)", "isotope": "201Hg", "quadrupole_coupling_size_MHz": 132, "highest_NQR_line_MHz": 65.8}, "F1": {"Vzz_1e21_V_per_m2": -7.53, "asymmetry": 0.4}, "F2": {"Vzz_1e21_V_per_m2": 9.7, "asymmetry": 0.03}}}, "ground_state": {"method": "r²SCAN", "program": "dft", "energy_above_hull_meV_per_atom": 29, "magnetic_order": "none"}, "notes_on_the_results": {"notes": ["Among the atoms of Hg, Vzz lies along 2 different directions."]}, "run_times": {"this_property": ["r²SCAN single point with electric field gradients (11 atoms, 245 k-points): 33 s on 4 vCPUs (Intel Xeon)."]}}